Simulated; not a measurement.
{"formula": "YMgPt4Si2", "space_group": "Amm2", "property": "orbital make-up of the electronic states", "method": {"name": "r²SCAN, with Löwdin's projections of the states", "program": "our DFT code", "known_error": "In our tests on 61 crystals, our DFT code and VASP agreed within 0.05 eV on a centre and 1 point on a share nine times in ten, but another choice of orbitals often changes a share by 10 to 60% of itself, and typically moves a centre by 0.1 eV, or by 0.3 for an early metal's d and 0.7 for a metal's p."}, "notes": ["Our DFT code projects the states on free atoms' orbitals, made orthogonal by Löwdin's method, and our own script averages over energy, so counts and shares are approximate.", "A shell's centre is the mean energy of the middle 80% of its filled states, over all its element's atoms, and its marks are the means around their 10% and 90% points. Its count includes its share of the bonds, so a formally empty shell has one too.", "Energies are from the Fermi level, and states are counted down to −12 eV, or −17 for Y 4d and Si 3p. A shell may have gaps between its marks, so its centre is a mean and needn't be a level. Weight in a distant band can pull a mark far out, and the centre too.", "Densities of states are of both spins, and are converged to about 5%, except beside narrow peaks and in dips. Those at the Fermi level are averaged over about 0.1 eV, so beside a steep edge they take in its tail.", "The rest of the states lies in shells that aren't named, such as most elements' outer s, or in no orbital, as between the atoms. Most metals' empty p shells aren't projected on, so their neighbours' counts and shares take in part of that weight.", "The d shell of Y is wide enough to take in part of the neighbours' states, so its weight in the filled states and at the Fermi level can be too high.", "These states are calculated without spin–orbit coupling, which would split Pt 5d."], "values": {"filled_shells": {"Y 4d": {"electrons_per_atom": 2.3, "centre_eV": -3.15, "lower_mark_eV": -7.4, "upper_mark_eV": -0.5}, "Pt 5d": {"electrons_per_atom": 9.0, "centre_eV": -3.81, "lower_mark_eV": -6.0, "upper_mark_eV": -1.8}, "Si 3p": {"electrons_per_atom": 2.9, "centre_eV": -4.71, "lower_mark_eV": -7.1, "upper_mark_eV": -0.8}}, "states_at_the_fermi_level_per_eV_per_atom": 0.3, "mean_states_per_eV_per_atom_in_ranges_from_the_fermi_level": {"−1.5 to 0 eV": 0.43, "−0.3 to 0 eV": 0.36, "0 to 0.3 eV": 0.29, "0 to 1.5 eV": 0.3}, "shares_at_the_fermi_level_percent": {"Pt 5d": 29, "Si 3p": 26, "Y 4d": 17, "the rest": 28}, "states_at_the_fermi_level_per_eV_per_atom_of_its_element": {"Y 4d": 0.42, "Pt 5d": 0.17, "Si 3p": 0.32}}, "structure": {"cell": {"a": 7.032, "b": 3.695, "c": 10.18}, "sites": [["Y", "2a", 0, 0, 0], ["Mg", "2b", 0.5, 0, 0.0881], ["Pt", "4c", 0.2042, 0, 0.6924], ["Pt", "4c", 0.3025, 0, 0.4087], ["Si", "2a", 0, 0, 0.2814], ["Si", "2b", 0.5, 0, 0.8143]], "relaxed_in": "r²SCAN", "starting_structure": "a calculated one from the Open Quantum Materials Database"}, "ground_state": {"method": "r²SCAN", "program": "our DFT code", "energy_above_hull_meV_per_atom": 74, "magnetic_order": "none"}, "notes_on_the_results": {"notes": ["Within 1.5 eV of the Fermi level the density of states, per eV and atom and averaged over about 0.1 eV, is highest (0.66) at −1.40 eV. Within 1.5 eV of the Fermi level it is lowest (0.22) at +0.40 eV."]}, "run_times": {"this_property": ["Our DFT code, r²SCAN single point with density of states (8 atoms, 500 k-points, 3,610-point k-mesh for the density of states): 31 s on 16 vCPUs (AMD EPYC)."]}}